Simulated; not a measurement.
{"formula": "BaW2TeO9", "space_group": "P2_1", "property": "surface energy and band edges", "of": {"face": "(0 0 1)", "termination": "O, with Te at 0.27 Å beneath it as cut"}, "method": {"name": "r²SCAN on a slab, with HSE06 for the band edges that are marked so", "program": "dft", "known_error": "In our tests on ten faces, ionisation energies were on average 0.4 eV off in HSE06 and 0.8 in r²SCAN, and up to 1.1 and 1.7 too low (MgO), and seven faces' affinities 0.3 and 0.4 eV off on average, and up to 0.9 and 1.2; the surface energy is untested."}, "notes": ["The band edges are the crystal's own, and leave out the face's states in the gap.", "The cut breaks 4.9 Te–O (2.03 Å) and 4.9 W–O (2.11 Å) bonds per nm², for the two new faces together.", "The slab is bare and stoichiometric. A learned potential (PET-OMat) chose its cut and starting positions, from which r²SCAN relaxed it, with its middle held. A reconstruction may have been missed.", "The values leave out spin–orbit coupling.", "The remaining notes are on the crystal's structure and ground state.", "A real form can lie above another if it is made at high pressure or temperature. DFT can also misrank two forms, as r²SCAN puts rutile above anatase, and hcp Co above bcc.", "In a wide-gap oxide of Ti, V, Nb, Ta, Mo or W, the gap in r²SCAN is typically 0 to 15% below the measured edge of absorption, by our tests."], "caution": "Some of these results are doubtful; see the notes after them.", "values": {"surface_energy_J_per_m2": 0.5, "ionisation_energy_eV": 8.1, "electron_affinity_eV": 4.42, "ionisation_energy_hse06_eV": 8.74, "electron_affinity_hse06_eV": 4.11, "gap_at_face_eV": 3.51, "filled_surface_states_above_valence_top_eV": 0.17, "tensile_surface_stress_averaged_over_directions_N_per_m": 0.6, "outer_atoms_move_out_from_slab_middle_A": {"O": 0.0}}, "structure": {"cell": {"a": 5.518, "b": 7.471, "c": 8.914, "beta": 90.38}, "sites": [["Ba", "2a", 0.2339, 0, 0.4372], ["W", "2a", 0.2797, 0.5201, 0.2638], ["W", "2a", 0.2777, 0.6985, 0.8243], ["Te", "2a", 0.1231, 0.2588, 0.9134], ["O", "2a", 0.0117, 0.144, 0.7037], ["O", "2a", 0.0399, 0.4813, 0.8289], ["O", "2a", 0.0494, 0.3413, 0.1254], ["O", "2a", 0.2074, 0.6779, 0.0564], ["O", "2a", 0.2123, 0.7195, 0.6314], ["O", "2a", 0.2692, 0.3719, 0.416], ["O", "2a", 0.4668, 0.9047, 0.8562], ["O", "2a", 0.4826, 0.0463, 0.1712], ["O", "2a", 0.478, 0.6844, 0.3334]], "relaxed_in": "r²SCAN", "starting_structure": "a measured one from the Crystallography Open Database", "slab": {"atoms": 78, "thickness_A": 26.7, "surface_cell": {"a": 5.52, "b": 7.47, "gamma": 90.0}}}, "ground_state": {"method": "r²SCAN", "program": "dft", "energy_above_hull_meV_per_atom": 8, "magnetic_order": "none"}, "notes_on_the_results": {"notes": ["Relaxing moves O atoms by up to 1.4 Å, so the values are of a face that has rearranged, and may no longer end as it was cut.", "Another cut of this face gives 0.52 J/m².", "The remaining notes are on the crystal's structure and ground state.", "The crystal lies 8 meV per atom above another structure of this formula, in space group Pnma."]}, "run_times": {"this_property": ["The learned potential PET-OMat, first guess at the structure, which DFT may not use (26 atoms): 11 s on 4 vCPUs (AMD EPYC).", "The learned potential PET-OMat, screening and relaxations of candidate slabs, 4 runs: from 3.4 min (at most 200 atoms, 1 face) to 14 min (at most 128 atoms, 13 faces) on 16 vCPUs, summing to 25 min.", "r²SCAN relaxation in a fixed cell, 8 runs (cell with vacuum): from 26 s (52 atoms, 9 k-points, 7 steps) to 2.2 min (130 atoms, 6 k-points, 9 steps) on 16 vCPUs (AMD EPYC), summing to 7.7 min.", "r²SCAN single point, 8 runs (cell with vacuum): from 19 s (52 atoms, 9 k-points) to 64 s (130 atoms, 6 k-points) on 16 vCPUs (AMD EPYC), summing to 4.2 min.", "r²SCAN single point, 5 runs: from 22 s (26 atoms, 36 k-points) to 47 s (52 atoms, 6 k-points, cell with vacuum) on 4 vCPUs (AMD EPYC), summing to 2.8 min.", "r²SCAN single point with band energies, 3 runs (cell with vacuum): from 92 s (78 atoms, 12 k-points, bands at 22 k-points) to 3.2 min (130 atoms, 6 k-points, bands at 14 k-points) on 16 vCPUs (AMD EPYC), summing to 6.4 min.", "r²SCAN single point with band energies, 2 runs (26 atoms, bands at 1 k-point): 16 s (16 k-points) and 17 s (24 k-points) on 4 vCPUs (AMD EPYC).", "HSE06 single point with band energies (26 atoms, 16 k-points, bands at 5 k-points): 48 s on 16 vCPUs (AMD EPYC).", "HSE06 single point, 2 runs (52 atoms, 6 k-points, cell with vacuum): 78 to 98 s each on 16 vCPUs (AMD EPYC).", "Together these used 13 vCPU-hours.", "These runs were for 5 cuts of its faces together."]}}